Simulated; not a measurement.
{"step": "CCCC* → 2 C2*", "face": "IrAl(110)", "about": "Part of a survey of atoms and small clusters of C, B, Si and P, some with N or O, which a precursor or co-reactant might leave in the thermal atomic layer deposition of IrAl on itself. The slab was cut from the crystal at rev-vdW-DF2's lattice (a = 3.006 Å), and is 6.5 Å thick, with its lowest 50% of atoms held and Al and Ir outermost. In rev-vdW-DF2 it had the lowest surface energy, by only 1 to 3%, of 8 endings of 5 low-index faces that aren't polar, each in its smallest cell, at chemical potentials midway between those of the film's equilibria with its two neighbouring solids. In rev-vdW-DF2's tests of this slab with Cl, CO and an adatom, a finer k-mesh than the energies' moved an energy of adsorption by up to 0.04 eV (2.2%), a wider cell (where the site was the same) by 0.02 eV (1.0%), and more held layers by 0.08 eV (4.1%), where the percentages are of those energies' mean size.", "method": "Plane-wave PAW DFT in our DFT code. rev-vdW-DF2 made the structures and vibrations, from starts that learned potentials proposed, and r²SCAN+rVV10, optB88-vdW and RPBE are single points on those structures. optB88-vdW is close kin to rev-vdW-DF2, so their agreement shows little, and RPBE has no dispersion, so it binds large fragments too weakly. A star marks what is adsorbed. Each fragment is alone in its cell on a clean face, where a film that grows is crowded and rough. Energies are electronic, with no zero-point energy unless they say so. The slab is Al32Ir32, with its lowest 32 atoms held, in a cell of 1.02 nm² by 22.5 Å, with a dipole correction. Its k-mesh is 2×2 shifted for structures and 3×3 for energies, which are extrapolated from a Gaussian smearing of 0.2 eV. Each energy had a search for lower electronic states. rev-vdW-DF2's also tested for a magnet, and the other methods have spin only where it found one. Wavenumbers are with the slab held still, so by the reduced mass the stretch of a bond to one of its atoms is too low, by up to about half where that atom is much the lighter. Reactants and products are each at their lowest found, and apart, from runs that aren't among those timed here. Atoms count as bonded within 1.22 times the sum of their covalent radii plus 0.1 Å, and hollows of different stacking aren't told apart.", "search": "The learned potential PET-MAD began 18 scans and 40 guesses with the bonds half made, and refined the lowest, which it also tried at 24 other places. Another learned potential climbed from 32 copies of the lowest tops. DFT tried 2 of the lowest paths, and a lower one may exist. Moves between sites and conformers are taken to be faster than the step. One calculator jumped between all these structures, which is the likely cause of any warning on its trajectory's energy.", "known_errors": ["Against 15 barriers of small molecules on Ru, Rh, Ir and NiAl, derived from measurements (three are those of functionals that match molecular beams, one of them RPBE), the mean absolute error was 0.41 eV (46% of the mean size) in rev-vdW-DF2, 0.50 (55%) in r²SCAN+rVV10, 0.35 (39%) in optB88-vdW and 0.16 (18%) in RPBE. On average rev-vdW-DF2 put the 7 from the gas 0.56 eV (77%) too low, the 5 splittings on the surface 0.29 eV (31%) too low and the 3 recombinations 0.28 eV (22%) too high. In rev-vdW-DF2, 29 differences between them of over 0.2 eV (0.87 on average) were 58% off, and 86% had the right sign. So rev-vdW-DF2 missed our pass mark (0.2 eV and 25%, with differences under 50% off and 85% right in sign). RPBE met it. Trends between faces are barely tested. No measured case had a halogen, a precursor or a large ligand, or was on Mo or a silicide.", "No measured case had B, Si, P, a bare cluster or a C–C scission, and the error in an energy of formation grows with each atom.", "A random 162 steps were searched again on PET-MAD alone, about three times as hard and from another seed. In rev-vdW-DF2 its top was over 0.1 eV lower (about 14% of a typical barrier) in 24, and that much higher in 11. Only 10 of the lower ones were converged saddles that lead to the products, and those were at most 0.5 eV lower.", "As a test of the program alone, VASP made r²SCAN+rVV10 single points on the same structures for 1099 steps of smaller fragments without spin. Its barriers differed from our DFT code's by a mean 0.004 eV (0.6% of their mean size), and by at most 0.03."], "outcome": "The top is a saddle that was converged on DFT's forces, with a negative curvature along its mode. DFT relaxations from its two sides gave the structures before and after it. Those could stop at 0.05 eV/Å, so either may be a shelf and no true minimum.", "top_above_the_reactants_eV": {"rev-vdW-DF2": 1.41, "r²SCAN+rVV10": 1.44, "optB88-vdW": 1.34, "RPBE": 1.43, "range": "0.10 eV, 7% of their mean size (0.10 eV without RPBE)"}, "reaction_energy_eV": {"rev-vdW-DF2": -0.66, "r²SCAN+rVV10": -0.83, "optB88-vdW": -0.74, "RPBE": -0.59, "range": "0.24 eV, 34% of their mean size (0.17 eV without RPBE)", "signs": "agree"}, "rates": {"about": "By transition-state theory, at kT/h over the highest in free energy of the top and the two sides, with no tunnelling, diffusion or count of equivalent paths. Where two fragments meet, a constant is per site, and is to be multiplied by both coverages. The adsorbate's atoms vibrate harmonically on a rigid slab, with imaginary modes and those under 50 cm⁻¹ raised to that, which understates the entropy of what is loosely bound.", "°C": [200, 300, 400], "forward": {"rev-vdW-DF2_zero_point_change_to_the_top_eV": -0.05, "rev-vdW-DF2_prefactor_over_the_top_at_300_°C_per_s": "6.7e+12", "log10_rate_constant_per_s": {"rev-vdW-DF2": [-1.7, 0.9, 2.7], "r²SCAN+rVV10": [-2.0, 0.7, 2.5], "optB88-vdW": [-0.9, 1.5, 3.2], "RPBE": [-1.9, 0.7, 2.5], "range": [1.1, 0.8, 0.7], "range_without_RPBE": [1.1, 0.8, 0.7]}}, "backward": {"rev-vdW-DF2_zero_point_change_to_the_top_eV": -0.06, "rev-vdW-DF2_prefactor_over_the_top_at_300_°C_per_s": "1.6e+13", "log10_rate_constant_per_s": {"rev-vdW-DF2": [-8.3, -4.5, -1.8], "r²SCAN+rVV10": [-10.3, -6.2, -3.2], "optB88-vdW": [-8.3, -4.5, -1.8], "RPBE": [-7.8, -4.1, -1.5], "range": [2.5, 2.1, 1.7], "range_without_RPBE": [2.0, 1.7, 1.4]}}}, "in_rev-vdW-DF2": {"apart": {"CCCC*": "C to 1 Al and 2 Ir (×2); C to 1 Al and 1 Ir (×2)", "C2*": "C to 2 Al and 1 Ir (×2)"}, "along_the_path": {"before": {"eV_against_the_top_on_the_structures_mesh": -1.18, "parting_C2–C3_Å": 1.38, "bonded": "C to 1 Al and 2 Ir; C to 1 Al and 1 Ir (×2); C to 1 Al"}, "top": {"eV_against_the_top_on_the_structures_mesh": 0.0, "parting_C2–C3_Å": 2.09, "bonded": "C to 1 Al and 2 Ir (×2); C to 2 Al and 1 Ir (×2)"}, "after": {"eV_against_the_top_on_the_structures_mesh": -0.14, "parting_C2–C3_Å": 2.48, "bonded": "C to 1 Al and 2 Ir; C to 1 Al and 1 Ir; C to 2 Al and 1 Ir (×2)"}}, "at_the_top": {"bonds_to_the_slab_Å": {"C1–Al(s)": [1.93], "C1–Ir(s)": [2.25, 2.25], "C2–Ir(s)": [2.2, 2.49], "C2–Al(s)": [2.38], "C3–Ir(s)": [2.06], "C3–Al(s)": [2.19, 2.19], "C4–Ir(s)": [2.0], "C4–Al(s)": [2.15, 2.16]}, "own_bonds_Å": {"C1–C2": 1.34, "C3–C4": 1.3}, "bader_charge_e": -2.48, "bader_charges_e": {"C1": -0.85, "C2": -0.32, "C3": -0.6, "C4": -0.72}, "work_function_eV": {"clean": 5.22, "with_it": 5.41}, "d_band_centre_of_the_bonded_atoms_when_clean_eV": -1.69, "largest_move_of_a_slab_atom_Å": 0.32, "wavenumbers_cm-1": "184i 262 293 330 349 391 411 447 466 529 1461 1578", "structure_Å": "C1 0.00 0.00 1.31; C2 -1.17 0.58 1.58; C3 -1.05 2.64 1.21; C4 -2.07 3.43 1.13; Al(s) 1.33 -0.82 0.18; Ir(s) 0.24 1.73 -0.12; Ir(s) -1.53 -0.64 -0.21; Al(s) -2.60 1.66 0.01; Al(s) -0.53 4.31 -0.10; Ir(s) -3.33 4.30 -0.17"}}, "run_times": ["a search for a fragment's poses with the learned potential PET-MAD (68 atoms): 250 s on 16 vCPUs (AMD EPYC).", "a search for a step's saddles with the learned potential PET-MAD (68 atoms): 385 s on 16 vCPUs (AMD EPYC).", "rev-vdW-DF2 search for a saddle and its ends in our DFT code, with the learned potential PET-MAD choosing the steps (68 atoms): 344 s on 16 vCPUs (AMD EPYC).", "rev-vdW-DF2 relaxation of a slab in our DFT code (64 atoms): 18 s on 16 vCPUs (AMD EPYC).", "rev-vdW-DF2 single point on a slab in our DFT code, with a search for lower electronic states, 3 runs (64 to 68 atoms): 18 to 473 s each on 16 vCPUs (AMD EPYC, Intel Xeon).", "r²SCAN+rVV10 single point on a slab in our DFT code, with a search for lower electronic states, 2 runs (64 to 68 atoms): 67 to 79 s each on 16 vCPUs (AMD EPYC).", "optB88-vdW single point on a slab in our DFT code, with a search for lower electronic states, 2 runs (64 to 68 atoms): 24 to 46 s each on 16 vCPUs (AMD EPYC).", "RPBE single point on a slab in our DFT code, with a search for lower electronic states, 2 runs (64 to 68 atoms): 18 to 55 s each on 16 vCPUs (AMD EPYC, Intel Xeon).", "searches for saddles and their ends with a learned potential, and not DFT (68 atoms): 5 s on one shared H100.", "rev-vdW-DF2 force constants of an adsorbate by finite differences in our DFT code (68 atoms): 218 s on 16 vCPUs (AMD EPYC)."]}